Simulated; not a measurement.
{"formula": "Sc3CuAl3Si2", "space_group": "P-62m", "property": "optical response and colour of a metal", "method": {"name": "r²SCAN", "program": "dft", "known_error": "In our tests on 21 metals, its reflectance near 633 nm missed the measured one by 4 percentage points in the median, but by 19 to 28 in copper, TiN and AuAl₂, and in an earlier test by 38 in VN."}, "notes": ["The spectrum is that of independent particles, without local fields or spin–orbit coupling. The free electrons' damping isn't calculated, but taken as 0.1 eV. The transitions between bands are smeared by 0.1 eV, and their lifetimes, which would smooth peaks and dips, are left out.", "A reflectance is a flat surface's at normal incidence, and the colour is that of its mirror reflection in daylight. They and ε are means over polarisations. The film is free-standing and has that mean ε, and the sunlight is AM1.5G. The sphere is far smaller than the wavelength, and a value for a range is a mean over photon energy. The dip is the lowest clear local minimum from 390 to 750 nm, and its place is only rough.", "The lowest plasmon is taken as the first energy at which ε₁ rises through zero with an ε₂ under 2, or under 5 if that zero is sharp. The strongest peak of energy loss can lie far higher. Over 8 eV ε₁ often grazes zero, so the plasmon can be many eV wide, and another zero could have counted. Its energy hasn't been tested against measurement."], "structure": {"cell": {"a": 6.637, "c": 3.945}, "sites": [["Sc", "3f", 0.4084, 0, 0], ["Cu", "1a", 0, 0, 0], ["Al", "3g", 0.7589, 0, 0.5], ["Si", "2d", "1/3", "2/3", 0.5]], "relaxed_in": "r²SCAN", "starting_structure": "a calculated one from the Alexandria database"}, "values": {"unscreened_plasma_energy_of_free_electrons_eV": 3.59, "least_unscreened_plasma_energy_over_polarisations_eV": 2.67, "polarisation_of_plasmon_and_onset": "across c", "lowest_plasmon_eV": 15.96, "interband_onset_eV": null, "reflectance_percent": {"450 nm": 53, "550 nm": 55, "633 nm": 55, "650 nm": 54}, "permittivity_at_633_nm": {"ε1": 6.0, "ε2": 26}, "dip_in_reflectance": {"wavelength_nm": 490, "reflectance_percent": 50}, "interband_ε2": {"0.5 eV": 26, "0.75 eV": 22, "1 eV": 29, "1.25 eV": 32, "1.5 eV": 26, "2 eV": 26, "3 eV": 14, "5 eV": 9.6}, "colour_CIELAB": {"L*": 79, "a*": 1, "b*": 2, "C*": 2}, "sunlight_absorbed_by_an_opaque_piece_percent": 45, "daylight_through_a_10_nm_film_percent": 20, "width_of_hyperbolic_range_eV": 0.0, "absorption_of_a_small_sphere_in_water_um2_per_um3": {"400 to 700 nm": 13, "700 to 1350 nm": 4.5}, "mean_interband_ε2_from_800_to_2500_nm": 27}, "ground_state": {"method": "r²SCAN", "program": "dft", "energy_above_hull_meV_per_atom": 0, "magnetic_order": "none"}, "notes_on_the_results": {"notes": ["The free electrons' plasma energy is 3.59 eV (4.0 across c and 2.7 along c). The plasmon is given for light polarised across c, where the crystal conducts best. That polarisation's ε₁ first rises through zero at 0.79 eV, but with an ε₂ of 24 that is too damped to count as a plasmon. The lowest zero that is sharp, or has little loss, is the plasmon at 15.96 eV.", "Up to 8 eV, the mean ε₂ of the transitions between bands has local peaks of 32 at 1.2 eV and 17 at 3.6 eV. For light polarised across c, the ε₂ of the transitions between bands is already over 1 at 0.3 eV, the lowest energy that is looked at, so no onset is given. A clear window, in which it stays under 1 just above the plasmon, is looked for only where the plasmon lies under 5 eV.", "At 633 nm, depending on the polarisation, it reflects 56% across c and 52% along c, a contrast of 5 points by the unrounded values.", "The absorption of a small sphere of it in water has no strong, clear peak between 0.5 and 5 eV, but rises to 55 μm² per μm³ by 5 eV. The sphere's plasmon needs ε₁ near −3.5 and a small ε₂.", "From 2.21 eV to 3.73 eV, ε₁ is negative for one polarisation and positive for another, and that is the widest of several such stretches. But to count as hyperbolic it has to be larger in size than ε₂ in both, and no such range is 0.05 eV wide. Within that stretch it comes nearest at 3.00 eV, where ε is −5.6 + 15i across c and 5.5 + 13i along c."]}, "run_times": {"this_property": ["r²SCAN single point with independent-particle optics (9 atoms, 539 k-points, 61 empty bands, k·p interpolation between the k-points): 10 min on 4 vCPUs (AMD EPYC)."]}}